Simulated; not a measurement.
{"formula": "CsSrBr2Cl", "space_group": "P4/mmm", "property": "refractive index and optical absorption", "method": {"name": "r²SCAN+rVV10 by independent particles, moved to HSE06's gap, without excitons, local fields, phonons or spin–orbit coupling", "program": "dft", "known_error": "In our tests on 54 crystals with direct gaps over 1.2 eV, it missed the refractive index measured below the gap by 3% on average, while Abbe numbers were about a quarter too high, and absorption near the edge was often only half the measured."}, "notes": ["The onsets rest on HSE06's gap, which is too narrow in such halides, and leave out excitons, which lower a real edge and so take back part of that error. In our tests on five, that gap lay from 1.5 eV under the measured edge of absorption to 0.3 above it.", "The remaining notes are on the crystal's structure and ground state.", "The gap of a halide in r²SCAN+rVV10 is typically 25 to 35% too narrow, by our tests."], "caution": "Some of these results are doubtful; see the notes after them.", "structure": {"cell": {"a": 5.93, "c": 5.596}, "sites": [["Cs", "1a", 0, 0, 0], ["Sr", "1d", 0.5, 0.5, 0.5], ["Br", "2e", 0, 0.5, 0.5], ["Cl", "1c", 0.5, 0.5, 0]], "relaxed_in": "r²SCAN+rVV10", "starting_structure": "a calculated one from the Open Quantum Materials Database"}, "values": {"refractive_index_at_long_wavelengths": 1.65, "electronic_permittivity": 2.74, "refractive_index_at_589_nm": 1.68, "refractive_index_at_589_nm_by_polarisation": {"across c": 1.68, "along c": 1.67}, "birefringence_at_long_wavelengths": 0.012, "birefringence_at_589_nm": 0.013, "abbe_number": 38, "onset_of_direct_absorption_at_1_per_μm_eV": 5.9, "onset_above_band_gap_eV": 0.28, "onset_of_direct_absorption_at_10_per_μm_eV": 6.64, "direct_absorption_at_589_nm_per_μm": 0, "efficiency_of_an_ideal_solar_cell_0.5_μm_thick_by_direct_absorption_percent": 0.0}, "ground_state": {"method": "r²SCAN+rVV10", "program": "dft", "energy_above_hull_meV_per_atom": 54, "magnetic_order": "none"}, "notes_on_the_results": {"notes": ["Every transition is moved up by 0.59 eV, which makes the least direct gap 5.86 eV, as in HSE06. The band gap in HSE06 is 5.62 eV, and without phonons nothing is absorbed between the two.", "The transition across r²SCAN+rVV10's least direct gap, at Γ, is allowed: its Kane energy 2|p|²/m is 4.66 eV, as a mean over polarisations (7.0 across c and 0.00 along c). That is summed over the 2 transitions within about 0.03 eV of the lowest. Another strong transition lies only 0.11 eV higher, and isn't counted.", "Some polarisation reaches 1 per μm at 5.88 eV, and at 5.99 eV all of them do, a spread of 0.10 eV. By axis, it is first reached at 5.88 eV across c and 5.99 eV along c.", "Up to 13 eV, the mean ε₂, smoothed by 0.1 eV, has peaks of 5.6 at 7.6 eV, 3.4 at 9.0 eV, 3.5 at 9.8 eV and 2.8 at 10.5 eV.", "Spin–orbit coupling, which is left out, narrows the band gap by 0.08 eV, and may move the onsets by as much.", "The remaining notes are on the crystal's structure and ground state.", "The crystal's relaxation began in space group P4mm with 5 atoms in the primitive cell, and ended within 0.03 Å of the higher symmetry of space group P4/mmm."]}, "run_times": {"this_property": ["HSE06 single point with band energies (5 atoms, 36 k-points, bands at 4 k-points): 9 s on 16 vCPUs (Intel Xeon).", "r²SCAN+rVV10 single point with independent-particle optics (5 atoms, 5×5×5 k-mesh, 59 bands, k·p interpolation between the k-points): 39 s on 4 vCPUs (Intel Xeon).", "r²SCAN+rVV10 single point with independent-particle optics (5 atoms, 5×5×5 k-mesh, 1 k-point for the optics, 23 empty bands): 20 s on 4 vCPUs (Intel Xeon).", "Together these used 6.3 vCPU-minutes."]}}